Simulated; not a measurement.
{"formula": "CaNi2F6", "space_group": "P-31m", "property": "magnetic ground state among collinear orders", "method": {"name": "r²SCAN+U (U = 2.4 eV on Ni)", "program": "dft", "known_error": "On oxides and halides with a U in our tests, it told rightly whether a magnet has a net moment or is an antiferromagnet in 158 of 184, missed measured ordered moments by 0.3 μB on average, and gave an order to 10 of 11 that really have none. Its competing phases and elements may have used one too. Put on one zero, their energies agreed within 0.13 meV per atom in nine of ten, but about one magnetic run in fifty ended in another state."}, "notes": ["The moments are spins alone, and a site's is that within a sphere whose radius is about 0.4 of its atom's shortest bond.", "In our tests on five chlorides and bromides, the gap in r²SCAN with a U was up to 1.5 eV too narrow. We have tested no fluoride, whose gap may be several eV too narrow."], "caution": "Some of these results are doubtful; see the notes after them.", "values": {"magnetic_order": "ferromagnetic", "kind_of_order_is_decided_in_this_method": false, "net_moment_μB_per_formula_unit": 4.0, "magnetisation_T": 0.41, "site_moments_μB": {"Ni": 1.75, "F": 0.06}, "list_of_orders": [{"order": "spins opposed in none of the Ni–Ni pairs at 3.00 Å and all at 4.90 Å", "energy_meV_per_magnetic_atom": -0.1}, {"order": "parallel spins", "energy_meV_per_magnetic_atom": 0}, {"order": "spins opposed in 1/3 of the Ni–Ni pairs at 3.00 Å and none at 4.90 Å", "energy_meV_per_magnetic_atom": 0.9}, {"order": "spins opposed in 1/3 of the Ni–Ni pairs at 3.00 Å and all at 4.90 Å", "energy_meV_per_magnetic_atom": 1.0}, {"order": "spins opposed in all of the Ni–Ni pairs at 3.00 Å and all at 4.90 Å", "energy_meV_per_magnetic_atom": 2.9}]}, "structure": {"cell": {"a": 5.188, "c": 4.902}, "sites": [["Ca", "1a", 0, 0, 0], ["Ni", "2d", "1/3", "2/3", 0.5], ["F", "6k", 0.3525, 0, 0.2765]], "relaxed_in": "r²SCAN+U (U = 2.4 eV on Ni)", "starting_structure": "a calculated one from the Alexandria database"}, "ground_state": {"method": "r²SCAN+U", "program": "dft", "energy_above_hull_meV_per_atom": 15}, "notes_on_the_results": {"notes": ["By their coarse meshes of k-points, the list's energies can be several meV off.", "The magnetic order is undecided, since the lowest states are too close to rank with confidence. One of them has opposed spins and no net moment, and the values are for another.", "No state is clearly lower than this one, of those found from ten collinear starts. The list's distances and energies, per Ni, are from rougher runs with fewer k-points, on the structure relaxed from parallel spins. With the full k-points, and relaxed only where that promised a gain, the best other state lies 0.1 meV per Ni lower. That is so slight that parallel spins are shown by convention. The gap depends on the order: in r²SCAN+U and on the same k-points, another state, with opposed spins and no net moment, has a gap that is 0.09 eV wider. The list leaves out further states, from +2.0 up."]}}